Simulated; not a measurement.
{"property": "migration barrier of a dopant or an impurity", "host": "SiC", "host_structure": "3C", "guest": "Ni", "defect": "interstitial Ni", "charge": 0, "unpaired_electrons": 0, "choice_of_charge": "A rough first look in r²SCAN tried the charges +2, +1 and 0. This one was taken as the lowest of those over part of the gap. It needn't be the stable one at a given Fermi level.", "definition": "The highest point of the lowest path that was found on which the guest can travel without end in at least one direction, counted from the defect's lowest form (a form is a relaxed local minimum), at a fixed charge and spin. As for diffusion in equilibrium, the path needn't pass through that form, though a guest that starts there has to get out of it first. The guest may take a host atom's site while that atom stays beside it (within 3.3 Å for the lowest form, unless the path has a lower one, and about 4.7 Å on the way, or 0.3 Å more in the larger cell). It leaves out the energy to form the defect, and any trapping at others.", "method": "Plane-wave PAW DFT in our DFT code, on the host's r²SCAN lattice, with the supercell fixed and all atoms free. Forms were relaxed from many starts and joined by climbing-image elastic bands, in r²SCAN at 420 eV, in 128 sites with one mean-value k-point. The search then went on from its low forms and hops in 250 sites with one mean-value k-point. In all it took 37 relaxations and 14 bands in r²SCAN. r²SCAN's barrier is from single points on the deciding structures, at 520 eV with 2×2×2 k-points. HSE06's adds to each of those the change from r²SCAN to HSE06 in the 128-site cell, where both relaxed the forms and the bands. HSE06 had no search of its own. The barrier has no spin polarisation. Single points at 420 eV, with the searches' k-points, then tested the lowest form and the highest saddle against r²SCAN's triplet and, if that lay under 2.5 eV above, against a start with opposite spins. Warnings about magnetism can come from those. There is no zero-point, thermal, spin–orbit or added dispersion term.", "known_errors": "Against measured barriers of interstitials, r²SCAN missed 13 in covalent semiconductors, mostly silicon, by 0.11 eV on average (at worst 0.75 too low); 5 of H, Li and He in TiO₂, SnO₂ and In₂O₃ by 0.42 eV on average (at worst 1.15 too low); and 10 loosely measured ones, most in nitrides, by 0.43 eV on average (at worst 1.15 too low). HSE06 did about as well. None was of a halogen or in HfO₂, ZrO₂ or Al₂O₃, and a measured barrier can include trapping or be along a harder direction. The search can miss a lower form or path. A second one, with other random starts and twice the effort, moved 3 of 97 barriers by over 0.1 eV. VASP, on the same structures, came within 0.02 eV of 18 r²SCAN barriers of closed-shell defects in hosts with a gap, on average, and 0.11 at worst.", "migration_barrier_eV": {"r2SCAN": 2.4, "HSE06": 2.3}, "r2SCAN_barrier_is_for_travel": "in all three dimensions", "directions": {"about": "These are r²SCAN's as relaxed, and those by extent count from form A. Directions and planes are in the conventional cell, and stand for their equivalents, which together may span more dimensions than one path does. All but the lowest had a lighter search, and so are upper bounds.", "r2SCAN_barriers_by_extent_of_travel_eV": {"in all three dimensions": 2.4}}, "path": {"about": "Structures and energies here are r²SCAN's as relaxed, before the final single points, and energies count from form A. A letter stands for all of a form's copies by symmetry, and a hop may be taken either way. Up to five of the lowest forms are listed, with those on the path. Other atoms than those named may lie well off their sites.", "forms": {"A": {"r2SCAN_energy_eV": 0.0, "is": "Ni between the sites. Nearest to the guest are 4 C at 1.98 to 1.99 Å and 6 Si at 2.26 Å."}, "B": {"r2SCAN_energy_eV": 2.37, "is": "Ni between the sites. Nearest to the guest are 4 Si at 2.05 Å and 6 C at 2.22 to 2.24 Å."}}, "hops": [{"hop": 1, "between": ["A", "B"], "largest_moves": "Ni by 1.9 Å", "r2SCAN_energies_along_it_eV": [0.0, 0.67, 2.01, 2.4, 2.37], "is_the_highest": true}], "a_sequence_of_hops_that_repeats": [1, 1], "at_the_highest_saddle": "Nearest to the guest are 4 Si at 2.02 to 2.18 Å, 3 C at 2.10 to 2.11 Å and 3 C at 2.38 to 2.39 Å."}, "r2SCAN_as_relaxed_by_sites_in_the_supercell_eV": {"128": 2.41, "250": 2.4, "128, for the larger cell's form and saddle": 2.41}, "structures": {"about": "The cells are the host's r²SCAN ones. The atoms are those within 4.5 Å of the guest, in Å from it, as r²SCAN relaxed them. The saddle needn't lie beside the lowest form.", "space_group": "F-43m (216)", "conventional_cell_ang": [[4.356, 0.0, 0.0], [0.0, 4.356, 0.0], [0.0, 0.0, 4.356]], "supercell_ang": [[0.0, 10.891, 10.891], [10.891, 0.0, 10.891], [10.891, 10.891, 0.0]], "lowest_form": ["Ni 0.00 0.00 0.00", "C 1.14 -1.15 1.15", "C 1.14 1.15 -1.15", "C -1.15 1.14 1.14", "C -1.15 -1.14 -1.14", "Si 2.26 0.00 0.00", "Si 0.00 2.26 0.00", "Si 0.00 0.00 2.26", "Si 0.00 0.00 -2.26", "Si 0.00 -2.26 0.00", "Si -2.26 0.00 0.00", "C 3.28 1.10 1.10", "C 3.28 -1.10 -1.10", "C 1.10 1.10 3.29", "C 1.10 3.29 1.10", "C 1.10 -1.10 -3.29", "C 1.10 -3.29 -1.10", "C -1.11 -1.10 3.29", "C -1.11 3.29 -1.10", "C -1.11 -3.29 1.10", "C -1.11 1.10 -3.29", "C -3.29 -1.10 1.10", "C -3.29 1.10 -1.10", "Si 2.18 2.18 2.18", "Si 2.18 -2.18 -2.18", "Si -2.18 -2.18 2.18", "Si -2.18 2.18 -2.18", "Si 2.19 -2.20 2.20", "Si 2.19 2.20 -2.20", "Si -2.20 2.20 2.20", "Si -2.20 -2.20 -2.20"], "highest_saddle": ["Ni 0.00 0.00 0.00", "Si -1.38 -1.04 1.04", "Si 1.04 1.38 1.04", "Si 1.04 -1.04 -1.38", "C -0.15 0.15 2.09", "C -0.15 -2.09 -0.15", "C 2.09 0.15 -0.15", "Si -1.26 1.26 -1.26", "C -2.38 0.13 -0.13", "C -0.13 2.38 -0.13", "C -0.13 0.13 -2.38", "Si 0.95 -0.95 3.13", "Si 0.95 -3.13 0.94", "Si 3.14 -0.95 0.94", "C 2.04 -2.03 2.03", "Si -1.23 1.24 3.14", "Si -1.23 -3.14 -1.24", "Si 3.14 1.24 -1.24", "Si -3.42 1.23 0.95", "Si -3.42 -0.95 -1.23", "Si -1.23 3.42 0.95", "Si -1.23 -0.95 -3.42", "Si 0.96 3.42 -1.23", "Si 0.96 1.23 -3.42", "C -2.38 -2.10 2.10", "C 2.10 2.38 2.10", "C 2.10 -2.10 -2.38", "C -2.32 2.32 2.04", "C -2.32 -2.04 -2.32", "C 2.04 2.32 -2.32", "C -2.33 2.33 -2.33"]}, "warnings_in_any_run_including_those_set_aside": {"cutoff_below_recommended": "The cutoff of 420 eV is below the recommended 500 eV.", "neb_end_point": "The last end point has a residual force of 0.11 eV/Å, so the barrier from this end point is underestimated.", "lost_moment": "An atom or the cell lost its initial magnetic moment."}, "run_times": ["a first look at one charge, with several r²SCAN relaxations side by side, in our DFT code (129 atoms): 304 s on 16 vCPUs (AMD EPYC).", "a stretch of the search, which is many r²SCAN relaxations and elastic bands, in our DFT code, 2 runs (129 to 251 atoms): 886 to 1,494 s each on 16 vCPUs (AMD EPYC).", "r²SCAN single point, in our DFT code, 2 runs (129 atoms): 19 to 32 s each on 16 vCPUs (AMD EPYC).", "r²SCAN single point, at the higher cutoff and on the finer mesh, in our DFT code, 2 runs (251 atoms): 112 to 114 s each on 16 vCPUs (AMD EPYC).", "relaxations in r²SCAN and then in HSE06, in our DFT code (129 atoms): 84 s on 16 vCPUs (AMD EPYC).", "elastic bands in r²SCAN and then in HSE06, with their ends' relaxations, in our DFT code (129 atoms): 397 s on 16 vCPUs (AMD EPYC).", "HSE06 single point, in our DFT code (129 atoms): 57 s on 16 vCPUs (AMD EPYC).", "r²SCAN single points that test a closed shell against spin-polarised states, in our DFT code (251 atoms): 267 s on 16 vCPUs (AMD EPYC).", "r²SCAN and HSE06 single points that test a closed shell against spin-polarised states, in our DFT code, 2 runs (129 atoms): 329 to 355 s each on 16 vCPUs (AMD EPYC)."]}